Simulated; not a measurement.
{"formula": "AgZn2MnSe4", "space_group": "I-42m", "property": "plasma frequency and Fermi velocity", "method": {"name": "r²SCAN", "program": "The DFT code and BoltzTraP2 26.3.1", "known_error": "In our tests on 28 metals, its plasma frequencies missed the measured ones by 13% in the median and were mostly too high, most of all in the magnets Fe and FeSn, at 1.7 and 2.6 times the measured."}, "notes": ["BoltzTraP2 interpolated the bands from 114 irreducible k-points. The sums over the Fermi surface are at 300 K, without spin–orbit coupling. The plasma frequency is Drude's, unscreened. All electrons are taken to have one mean free path λ, which isn't calculated. Correlations that make electrons heavier are left out.", "These are the figures of the magnetic order that is given, and can change much with that order.", "The remaining notes are on the crystal's structure and ground state.", "Without a U, r²SCAN can turn an insulating sulfide or selenide with moments into a metal, as r²SCAN did GaV₄S₈ in our tests, though most such metals had no gap in HSE06 either.", "r²SCAN can give a metal moments that are too large, or that the real one lacks, and can choose the wrong order."], "caution": "The crystal's structure or ground state is in some doubt; see the notes after the results.", "structure": {"cell": {"a": 5.656, "c": 11.928}, "sites": [["Ag", "2a", 0, 0, 0], ["Zn", "4d", 0, 0.5, 0.25], ["Mn", "2b", 0, 0, 0.5], ["Se", "8i", 0.2391, 0.2391, 0.3685]], "relaxed_in": "r²SCAN", "starting_structure": "a calculated one from the Alexandria database"}, "values": {"plasma_frequency_eV": 2.23, "rms_fermi_velocity_1e5_m_per_s": 3.74, "resistivity_times_mean_free_path_1e-16_ohm_m2": 39.9, "lowest_plasma_frequency_eV": 1.78, "highest_plasma_frequency_eV": 2.43, "resistivity_times_mean_free_path_along_best_axis_1e-16_ohm_m2": 34.0, "resistivity_times_mean_free_path_along_worst_axis_1e-16_ohm_m2": 60.7, "spin_polarisation_of_current_percent": 100}, "ground_state": {"method": "r²SCAN", "program": "dft", "energy_above_hull_meV_per_atom": 58, "magnetic_order": "ferromagnetic"}, "notes_on_the_results": {"notes": ["The plasma frequency is 2.43 eV in the ab plane and 1.78 along c, with a root mean square of 2.23.", "The resistivity times λ is 34.0 × 10⁻¹⁶ Ω m² in the ab plane and 60.7 along c, with a harmonic mean of 39.9.", "The mean plasma frequency is 2.23 eV for the majority spin and 0.00 eV for the minority spin, which add in squares. In these sums the two spins have 0.33 and 0.00 states per eV and atom. With one relaxation time, the current's spin polarisation is 100%, in favour of the majority spin.", "The remaining notes are on the crystal's structure and ground state.", "The Mn ions lie on a symmetry axis and, by a rough count from the net moment, may have their d level partly filled. Uniform strains that split it led to no clearly lower state, but no run started from a Jahn–Teller distortion that alternates from ion to ion. So r²SCAN could have missed a gap that needs such a distortion, or an order of the orbitals or charges."]}, "run_times": {"this_property": ["r²SCAN single point with band energies, 3 runs (8 atoms, 600 k-points, spin-polarised): from 20 s (bands at 46 k-points) to 48 s (bands at 320 k-points) on 16 vCPUs (AMD EPYC), summing to 96 s.", "BoltzTraP2, band interpolation and Boltzmann transport, 2 runs (8 atoms, 4 bands): 3 s (46 irreducible k-points) and 4 s (114 irreducible k-points) on 4 vCPUs (AMD EPYC).", "Together these used 26 vCPU-minutes."]}}